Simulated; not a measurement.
{"formula": "C6H8CaO7", "space_group": "C2/m", "property": "effective masses", "method": {"name": "r²SCAN+rVV10 without spin–orbit coupling or phonons, as the bare bands' conductivity masses, averaged over each edge's carriers at 300 K", "program": "The DFT code and BoltzTraP2 26.3.1"}, "notes": ["A carrier's mass is the harmonic mean over directions.", "The distance to the next band is the least at one k-point, among the states within 0.1 eV of the edge.", "Values are capped at 50 mₑ. A heavier mass is only rough, and the interpolation's noise can make it far too light.", "The remaining notes are on the crystal's structure and ground state.", "The gap in r²SCAN+rVV10 is typically 20 to 30% too narrow, by our tests."], "caution": "Some of these results are doubtful; see the notes after them.", "structure": {"cell": {"a": 14.015, "b": 7.235, "c": 8.64, "beta": 107.43}, "sites": [["Ca", "4i", 0.2253, 0, 0.0886], ["H", "4g", 0, 0.1502, 0], ["H", "4h", 0, 0.1496, 0.5], ["H", "4i", 0.055, 0, 0.2539], ["H", "4i", 0.1626, 0, 0.3838], ["H", "8j", 0.1183, 0.1093, 0.7702], ["H", "8j", 0.2359, 0.1068, 0.6391], ["C", "4g", 0, 0.2992, 0], ["C", "4h", 0, 0.2994, 0.5], ["C", "8j", 0.0806, 0.3945, 0.6028], ["C", "8j", 0.0895, 0.3945, 0.0262], ["O", "4i", 0.098, 0, 0.8206], ["O", "4i", 0.1261, 0, 0.2669], ["O", "4i", 0.2449, 0, 0.577], ["O", "8j", 0.1553, 0.3183, 0.7023], ["O", "8j", 0.1739, 0.3194, 0.0486]], "relaxed_in": "r²SCAN+rVV10", "starting_structure": "a measured one from the Crystallography Open Database"}, "values": {"electron_mass_mₑ": 6.0, "electron_masses_by_direction_mₑ": {"along c": 2.4, "along b": 19, "normal to the bc plane": 30}, "electron_density_of_states_mass_mₑ": 6.3, "effective_density_of_conduction_states_at_300_K_per_cm3": 3.9e+20, "conduction_bottom_at": "Γ", "distance_to_the_next_conduction_band_eV": 0.23, "hole_mass_mₑ": 7.4, "hole_masses_by_direction_mₑ": {"at 2° from c": 2.7, "along b": "over 50", "at 2° from the normal to the bc plane": "over 50"}, "hole_density_of_states_mass_mₑ": 9.0, "effective_density_of_valence_states_at_300_K_per_cm3": 6.8e+20, "valence_top_at": "Γ", "distance_to_the_next_valence_band_eV": 0.16}, "ground_state": {"method": "r²SCAN+rVV10", "program": "dft", "energy_above_hull_meV_per_atom": 164, "magnetic_order": "none"}, "notes_on_the_results": {"notes": ["Holes, whose edge lies at Γ: 2.66 mₑ at 2° from c, 65 along b and 87 at 2° from the normal to the bc plane, with a harmonic mean of 7.43. Their density-of-states mass, with all bands and valleys, is 9.01 mₑ. At the edge's own wavevector, the next band lies 0.41 eV lower. Among the states within 0.1 eV of the edge, that vertical distance falls to about 0.16 eV."], "on_the_method": {"known_error": "We have no test on bands as narrow as its electrons' and holes', whose masses depend strongly on the functional, and whose real carriers often hop as small polarons."}}, "run_times": {"this_property": ["r²SCAN+rVV10 single point with band energies, 5 runs (44 atoms, 30 k-points): from 11 s (bands at 40 k-points) to 53 s (bands at 320 k-points) on 16 vCPUs (AMD EPYC), summing to 2.8 min.", "BoltzTraP2, band interpolation and Boltzmann transport (44 atoms, 4 bands, 335 irreducible k-points): 3 s on 4 vCPUs (Intel Xeon).", "Together these used 44 vCPU-minutes."]}}